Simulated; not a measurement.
{"series": "Ions by the loss of NH3 from BClₙ(NH3), in the gas", "what_changes": "the number of Cl ligands, n", "about": "These values are gathered from the members' own records, and the series may have further members that aren't given here. A pair of members is compared in the methods that have both. The methods disagree on it if two put it in opposite orders, each by more than any stated margin, and it's otherwise too close to tell if one is within that margin. Signs are counted likewise. A percentage is null where the mean size is within the margin. Agreement between methods doesn't show that they're right.", "quantities": [{"quantity": "the threshold at 0 K of dissociative ionisation, in eV", "methods_and_checks": ["A threshold is the least energy that an electron has to bring for the parts at rest, with no barrier or resonance calculated, and a negative one means that the step gives out energy. Single points in PySCF, in a triple-zeta basis with diffuse functions (quadruple zeta for CCSD(T)), on ωB97X-D3(BJ) structures, with a shared spin–orbit shift and, unless the value is vertical, zero-point energy. A member may never have been made. Each ion has the lowest form that any start reached. Other isomers weren't searched for, and may lie lower. The check that follows covers only the members that are marked as within it. On 16 measured thresholds of dissociative ionisation (of halomethanes, three hydrides and three carbonyls), ωB97M-V is off by a mean of 0.25 eV (2.1%), which passes the limit of 3% that was set beforehand, as do its trends."], "members": [{"member": "e⁻ + B(NH3) → B⁺ + NH3 + 2 e⁻", "ωB97M-V": 8.79, "PBE0-D3(BJ)": 9.39, "r²SCAN-D4": 9.5, "B2GP-PLYP-D3(BJ)": 8.98, "CCSD(T)": 8.71}, {"member": "e⁻ + BCl(NH3) → BCl⁺ + NH3 + 2 e⁻", "ωB97M-V": 10.15, "PBE0-D3(BJ)": 10.08, "r²SCAN-D4": 9.9, "B2GP-PLYP-D3(BJ)": 9.96, "CCSD(T)": 10.15}, {"member": "e⁻ + BCl2(NH3) → BCl2⁺ + NH3 + 2 e⁻", "ωB97M-V": 8.27, "PBE0-D3(BJ)": 8.61, "r²SCAN-D4": 8.58, "B2GP-PLYP-D3(BJ)": 8.35, "CCSD(T)": 8.41}, {"member": "e⁻ + BCl3(NH3) → BCl3⁺ + NH3 + 2 e⁻", "ωB97M-V": 12.4, "PBE0-D3(BJ)": 12.27, "r²SCAN-D4": 12.09, "B2GP-PLYP-D3(BJ)": 12.37, "CCSD(T)": 12.54}], "agreement": {"margin": 0.05, "all methods": {"on_each_member's_sign": {"agree": 4, "disagree": 0}, "on_each_pair's_order": {"agree": 6, "disagree": 0}}, "PBE0-D3(BJ) against ωB97M-V": {"on_each_member's_sign": {"agree": 4, "disagree": 0}, "on_each_pair's_order": {"agree": 6, "disagree": 0}, "mean_difference": 0.185, "mean_absolute_difference_as_percent_of_the_mean_size": 2.9, "mean_absolute_difference_in_changes_between_members_as_percent_of_their_mean_size": 18.9}, "r²SCAN-D4 against ωB97M-V": {"on_each_member's_sign": {"agree": 4, "disagree": 0}, "on_each_pair's_order": {"agree": 6, "disagree": 0}, "mean_difference": 0.115, "mean_absolute_difference_as_percent_of_the_mean_size": 4.0, "mean_absolute_difference_in_changes_between_members_as_percent_of_their_mean_size": 26.3}, "B2GP-PLYP-D3(BJ) against ωB97M-V": {"on_each_member's_sign": {"agree": 4, "disagree": 0}, "on_each_pair's_order": {"agree": 6, "disagree": 0}, "mean_difference": 0.0125, "mean_absolute_difference_as_percent_of_the_mean_size": 1.2, "mean_absolute_difference_in_changes_between_members_as_percent_of_their_mean_size": 9.1}, "CCSD(T) against ωB97M-V": {"on_each_member's_sign": {"agree": 4, "disagree": 0}, "on_each_pair's_order": {"agree": 6, "disagree": 0}, "mean_difference": 0.05, "mean_absolute_difference_as_percent_of_the_mean_size": 0.9, "mean_absolute_difference_in_changes_between_members_as_percent_of_their_mean_size": 5.8}}}, {"quantity": "the threshold at 0 K of dissociative attachment, with the electron on what remains, in eV", "methods_and_checks": ["A threshold is the least energy that an electron has to bring for the parts at rest, with no barrier or resonance calculated, and a negative one means that the step gives out energy. Single points in PySCF, in a triple-zeta basis with diffuse functions (quadruple zeta for CCSD(T)), on ωB97X-D3(BJ) structures, with a shared spin–orbit shift and, unless the value is vertical, zero-point energy. A member may never have been made. Each ion has the lowest form that any start reached. Other isomers weren't searched for, and may lie lower. Thresholds of attachment aren't checked against measurements."], "members": [{"member": "e⁻ + B(NH3) → B⁻ + NH3", "ωB97M-V": 0.22, "PBE0-D3(BJ)": 0.28, "r²SCAN-D4": 0.17, "B2GP-PLYP-D3(BJ)": 0.29, "CCSD(T)": 0.23}, {"member": "e⁻ + BCl(NH3) → BCl⁻ + NH3", "ωB97M-V": 0.34, "PBE0-D3(BJ)": 0.26, "r²SCAN-D4": 0.15, "B2GP-PLYP-D3(BJ)": 0.29, "CCSD(T)": 0.28}, {"member": "e⁻ + BCl2(NH3) → BCl2⁻ + NH3", "ωB97M-V": -0.36, "PBE0-D3(BJ)": 0.01, "r²SCAN-D4": 0.01, "B2GP-PLYP-D3(BJ)": -0.18, "CCSD(T)": -0.36}, {"member": "e⁻ + BCl3(NH3) → BCl3⁻ + NH3", "ωB97M-V": 0.58, "PBE0-D3(BJ)": 0.45, "r²SCAN-D4": 0.3, "B2GP-PLYP-D3(BJ)": 0.5, "CCSD(T)": 0.49}], "agreement": {"margin": 0.05, "all methods": {"on_each_member's_sign": {"agree": 3, "disagree": 0, "too_close_to_tell": 1}, "on_each_pair's_order": {"agree": 5, "disagree": 0, "too_close_to_tell": 1}}, "PBE0-D3(BJ) against ωB97M-V": {"on_each_member's_sign": {"agree": 3, "disagree": 0, "too_close_to_tell": 1}, "on_each_pair's_order": {"agree": 5, "disagree": 0, "too_close_to_tell": 1}, "mean_difference": 0.055, "mean_absolute_difference_as_percent_of_the_mean_size": 42.7, "mean_absolute_difference_in_changes_between_members_as_percent_of_their_mean_size": 55.8}, "r²SCAN-D4 against ωB97M-V": {"on_each_member's_sign": {"agree": 3, "disagree": 0, "too_close_to_tell": 1}, "on_each_pair's_order": {"agree": 5, "disagree": 0, "too_close_to_tell": 1}, "mean_difference": -0.0375, "mean_absolute_difference_as_percent_of_the_mean_size": 59.3, "mean_absolute_difference_in_changes_between_members_as_percent_of_their_mean_size": 71.1}, "B2GP-PLYP-D3(BJ) against ωB97M-V": {"on_each_member's_sign": {"agree": 4, "disagree": 0}, "on_each_pair's_order": {"agree": 5, "disagree": 0, "too_close_to_tell": 1}, "mean_difference": 0.03, "mean_absolute_difference_as_percent_of_the_mean_size": 25.3, "mean_absolute_difference_in_changes_between_members_as_percent_of_their_mean_size": 30.6}, "CCSD(T) against ωB97M-V": {"on_each_member's_sign": {"agree": 4, "disagree": 0}, "on_each_pair's_order": {"agree": 5, "disagree": 0, "too_close_to_tell": 1}, "mean_difference": -0.035, "mean_absolute_difference_as_percent_of_the_mean_size": 10.7, "mean_absolute_difference_in_changes_between_members_as_percent_of_their_mean_size": 12.2}}}]}